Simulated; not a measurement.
{"formula": "SiS2", "space_group": "P2_1/c", "property": "point defect", "of": {"defect": "Al on Si's site"}, "method": {"name": "DD-RSH-CAM supercell at one k-point, with the atoms held where r²SCAN+rVV10 left them after a search in PBEsol, and corrected for its size", "program": "VASP 6.6.1, with our DFT code for the band gap and the permittivities, and pydefect 0.10.1 for the correction", "known_error": "Four deep acceptors' levels were 0.4 to 1.2 eV deeper than measured."}, "notes": ["Charges from +1 to −1 were calculated, in a supercell of 48 atoms whose images lie 10.8 Å apart. There, at one mean-value k-point, away from Γ, VASP relaxed seven defect structures with PBEsol, and then, with r²SCAN+rVV10, the best at each charge that the defect held. A relaxation stops, often at its first step in the second functional, once it is predicted to gain under 4 meV more in the first or 8 meV in the second, and that gain is counted. One that runs out of steps may have up to 50 meV left. The size correction (after Kumagai and Oba) uses a static permittivity of 4.1 to 6.7 by axis.", "Only the nearest neighbours are listed, so longer bonds may be left out.", "The remaining notes are on the crystal's structure and ground state.", "The gap in r²SCAN+rVV10 is typically 20 to 30% too narrow, by our tests."], "structure": {"cell": {"a": 6.192, "b": 7.814, "c": 5.843, "beta": 103.78}, "sites": [["Si", "4e", 0.1223, 0.1352, 0.1171], ["S", "4e", 0.2286, 0.6065, 0.5115], ["S", "4e", 0.2521, 0.1412, 0.4903]], "relaxed_in": "r²SCAN+rVV10", "starting_structure": "a calculated one from the Materials Project"}, "values": {"host_band_gap_eV": 4.95, "stable_charges": [0, -1], "further_charges_may_be_stable": true, "transition_levels": [{"charges": "0/-1", "above_valence_band_eV": 1.18, "below_conduction_band_eV": 3.77}]}, "ground_state": {"method": "r²SCAN+rVV10", "program": "our DFT code", "energy_above_hull_meV_per_atom": 0, "magnetic_order": "none"}, "notes_on_the_results": {"notes": ["VASP then ran DD-RSH-CAM on three of the defect's structures and on the perfect cell, with the atoms held. Those are the states that were stable in r²SCAN or might become so, and the hybrid hasn't tested any other charge. The valence-band top is the perfect cell's highest level, moved by r²SCAN's step from its k-point to the true top, and the gap of 5.0 eV is DD-RSH-CAM's by our DFT code. DD-RSH-CAM's share of exact exchange falls from 100% at short range to 23% at long range, which is the inverse of the crystal's electronic permittivity, and is half way between at 0.4 Å.", "As the Fermi level rises through the gap, the defect's charge goes from 0 to −1. (0/−1) lies 1.18 eV above the valence-band top and 3.77 eV below the conduction-band bottom. No positive state was found to be stable in the gap (but no starting structure put a second hole into the first one's distortion).", "Counting from the valence-band top, the study from r²SCAN+rVV10's energies, in HSE06's gap of 4.1 eV, has (0/−1) at 1.16 eV. That puts (0/−1) 2.92 eV below HSE06's conduction-band bottom. That study's energy at a charge of 0 isn't plain r²SCAN's, whose self-interaction tends to spread a carrier. The trapped hole's energy is taken from its orbital, as calculated in the same structure without that carrier.", "At a charge of −1, it has 4 S at 2.25 Å, where Si had 4 S at 2.14 Å. At a charge of 0, with one unpaired electron and 71% of the atoms' spin on one S, it has 4 S at 2.21 to 2.34 Å, where Si had 4 S at 2.14 Å.", "With self-interaction taken out, the study in r²SCAN traps a hole 1.16 eV from the valence-band top, at a charge of 0. Methods can differ by half an eV or more on such a carrier, even on one structure."]}, "run_times": {"this_property": ["Our DFT code, r²SCAN DFPT permittivity and Born charges with their ground state (12 atoms, 36 k-points, further k-points of its own for the field's response): 23 s on 4 vCPUs (AMD EPYC 9R45).", "Our DFT code, RPA@r²SCAN dielectric matrix at one q-point with its ground state (12 atoms, 3 k-points, 1,146 empty bands, 150 eV screening cutoff): 27 s on 16 vCPUs (Intel Xeon).", "Our DFT code, DD-RSH-CAM single point (12 atoms, 20 k-points): 23 s on 16 vCPUs (AMD EPYC).", "Our DFT code, DD-RSH-CAM's screened stand-in single point with band energies (12 atoms, 20 k-points, bands at 5 k-points): 2.2 min on 16 vCPUs (Intel Xeon).", "Our DFT code, r²SCAN single point, 2 runs (12 atoms): 7 s (36 k-points) and 8 s (150 k-points) on 4 vCPUs.", "Our DFT code, r²SCAN single point with band energies, 3 runs (12 atoms): from 8 s (36 k-points, bands at 20 k-points) to 20 s (36 k-points, bands at 109 k-points) on 4 vCPUs (Intel Xeon), summing to 38 s.", "Our DFT code, HSE06 single point with band energies (12 atoms, 20 k-points, bands at 5 k-points): 48 s on 16 vCPUs (AMD EPYC).", "Our DFT code, r²SCAN DFPT Γ-point phonons, permittivity and Born charges with their ground state (12 atoms, 36 k-points, further k-points of its own for the field's response): 50 s on 4 vCPUs (Intel Xeon 6975P-C).", "pydefect, finite-size charge corrections, 16 runs: 2 to 4 s each on 4 vCPUs, summing to 40 s.", "Its runs, timed or not, include those on the perfect crystal, and the semilocal search for the defect's structures."]}}